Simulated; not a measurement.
{"formula": "Ca2MnAu4Ga3", "space_group": "P-4m2", "property": "Mössbauer parameters", "of": {"nucleus": "197Au"}, "method": {"name": "r²SCAN", "program": "dft", "known_error": "Those of linear gold(I) were 11 to 38% too small, and those of square-planar gold(III) up to 1.9 mm/s off, most of all where the measured one is near zero. These runs use the DFT code's usual PAW data, as the ground state did."}, "notes": ["The hyperfine field rests on the calculated magnetic order, leaves out its orbital and dipolar parts, which can be as large, and isn't given as a value. It has hardly been tested at this nucleus, and may be several times off.", "Spin–orbit coupling is left out, which can move the gradients at and beside Au. In our tests it moved some heavy elements' by next to nothing, and Bi's in Bi₂Se₃ by over half.", "The gradients are those of the magnetic state, whose order, uneven filling of the orbitals or slight distortion can give a site a gradient or an asymmetry that the structure's symmetry forbids.", "The line was fitted to shifts from −1.47 to +2.45 mm/s, so one outside that range may be further off.", "The remaining notes are on the crystal's structure and ground state.", "r²SCAN can give a metal moments that are too large, or that the real one lacks, and can choose the wrong order."], "values": {"sites": {"Au1": {"isomer_shift_mm_per_s": null, "quadrupole_splitting_mm_per_s": 0.3, "Vzz_1e21_V_per_m2": 2.8, "asymmetry": 0, "Vzz_axis": "along c", "contact_hyperfine_field_T": null}, "Au2": {"isomer_shift_mm_per_s": null, "quadrupole_splitting_mm_per_s": 0.71, "Vzz_1e21_V_per_m2": 6.65, "asymmetry": 0, "Vzz_axis": "along c", "contact_hyperfine_field_T": null}, "Au3": {"isomer_shift_mm_per_s": null, "quadrupole_splitting_mm_per_s": 1.34, "Vzz_1e21_V_per_m2": 12.6, "asymmetry": 0.13, "Vzz_axis": "at right angles to c", "contact_hyperfine_field_T": null}}}, "structure": {"cell": {"a": 4.333, "c": 10.879}, "sites": [["Ca", "2g", 0, 0.5, 0.2562], ["Mn", "1a", 0, 0, 0], ["Au", "1c", 0.5, 0.5, 0.5], ["Au", "1d", 0, 0, 0.5], ["Au", "2g", 0, 0.5, 0.8598], ["Ga", "1b", 0.5, 0.5, 0], ["Ga", "2g", 0, 0.5, 0.6304]], "relaxed_in": "r²SCAN", "starting_structure": "a calculated one from the Alexandria database"}, "ground_state": {"method": "r²SCAN", "program": "dft", "energy_above_hull_meV_per_atom": 42, "magnetic_order": "antiferromagnetic"}, "notes_on_the_results": {"notes": ["The parameters are for atoms at rest. Velocities are for the γ ray of 77.3 keV. The splitting has the sign of eQVzz, for the ground level's tabulated quadrupole moment Q of +547 mb (Stone, IAEA, INDC(NDS)-0833, 2021). A site's number counts its element's sites in the structure's order.", "At Au1 the isomer shift comes out as +3.40 mm/s.", "At Au1 the calculation gives a contact hyperfine field of zero.", "At Au2 the isomer shift comes out as +3.37 mm/s.", "At Au2 the calculation gives a contact hyperfine field of zero.", "At Au3 the isomer shift comes out as +5.26 mm/s.", "At Au3 the calculation gives a contact hyperfine field of zero.", "By Löwdin's projections in the DFT code, Au1's d orbitals hold 9.61 electrons, and dxy + dx²−y² − (dxz + dyz)/2 − dz² is +0.01, with z along the axis of Vzz; Au2's d orbitals hold 9.61 electrons, and dxy + dx²−y² − (dxz + dyz)/2 − dz² is +0.01, with z along the axis of Vzz; Au3's d orbitals hold 9.60 electrons, and dxy + dx²−y² − (dxz + dyz)/2 − dz² is −0.02, with z along the axis of Vzz. These counts move charge from anions to cations, so they compare only between sites with like neighbours, and to about 0.03 electron. A positive imbalance makes Vzz more positive, but uneven p orbitals, which aren't counted, often outweigh it.", "The isomer shift is against a source in Pt, from the density at the nucleus by a straight line that is fitted to the measured shifts of 12 sites. It misses those by nearly a fifth of their range, so the shift isn't given as a value."]}, "run_times": {"this_property": ["r²SCAN single point with electric field gradients (20 atoms, 512 k-points, spin-polarised): 5.8 min on 16 vCPUs (Intel Xeon).", "r²SCAN single point with electric field gradients on a coarser k-mesh as a check (20 atoms, 243 k-points, spin-polarised): 2.5 min on 16 vCPUs (Intel Xeon).", "r²SCAN single point (20 atoms, 256 k-points, spin-polarised): 98 s on 16 vCPUs (AMD EPYC).", "Together these used 2.7 vCPU-hours."]}}